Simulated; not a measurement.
{"formula": "ZnScInSe3", "space_group": "Cmcm", "property": "band gap", "method": {"name": "HSE06, without phonons or spin–orbit coupling, but for the values that name the coupling", "program": "dft", "known_error": "In our tests on 150 semiconductors to which it gave 1 to 4 eV, HSE06 missed the measured gap by 0.3 eV on average, and was up to about 1 eV too narrow in ionic ones."}, "notes": ["Coordinates of k are in the reciprocal axes of the conventional cell."], "values": {"band_gap_eV": 1.75, "gap_type": "indirect", "valence_top_at": "zone-boundary point k = (0, 1, 0)", "conduction_bottom_at": "zone-boundary point k = (0.5, 0.5, 0.5)", "least_direct_gap_eV": 1.9, "least_direct_gap_at": "zone-boundary point k = (0, 1, 0)", "band_gap_with_spin_orbit_eV": 1.72}, "structure": {"cell": {"a": 3.919, "b": 14.25, "c": 10.356}, "sites": [["Zn", "4c", 0, 0.4607, 0.25], ["Sc", "4a", 0, 0, 0], ["In", "4c", 0, 0.7494, 0.25], ["Se", "4c", 0, 0.0669, 0.25], ["Se", "8f", 0, 0.3718, 0.0517]], "relaxed_in": "r²SCAN+rVV10", "starting_structure": "a calculated one from the Open Quantum Materials Database"}, "ground_state": {"method": "r²SCAN+rVV10", "program": "dft", "energy_above_hull_meV_per_atom": 64, "band_gap_eV": 1.34, "magnetic_order": "none"}, "notes_on_the_results": {"notes": ["The gap with spin–orbit coupling is HSE06's, less the 0.03 eV that the coupling takes from the gap in r²SCAN on this structure."]}, "run_times": {"this_property": ["HSE06 single point with band energies (12 atoms, 81 k-points, bands at 6 k-points): 66 s on 16 vCPUs (AMD EPYC).", "r²SCAN single point, 2 runs (12 atoms): 12 s (48 k-points) and 18 s (144 k-points) on 4 vCPUs (AMD EPYC).", "r²SCAN single point with band energies (12 atoms, 48 k-points, bands at 66 k-points): 9 s on 16 vCPUs (AMD EPYC).", "r²SCAN single point with band energies (12 atoms, 48 k-points, bands at 44 k-points): 21 s on 4 vCPUs (AMD EPYC).", "r²SCAN+SOC single point with band energies (12 atoms, 48 k-points, with a search for the band edges over many further k-points): 17 s on 16 vCPUs (AMD EPYC).", "Together these used 28 vCPU-minutes.", "Of these, the runs added for a study of the band edges with spin–orbit coupling (methods run: r²SCAN, r²SCAN+SOC) used 10 vCPU-minutes.", "A calculation may also rest on runs that weren't added for it."]}}